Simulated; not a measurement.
{"formula": "CoPd4Cu", "space_group": "P4/mmm", "property": "band gap", "method": {"name": "HSE06, without phonons or spin–orbit coupling", "program": "dft", "known_error": "In our tests HSE06 closed several narrow gaps, of up to 0.3 eV, and an optical one of 0.75 eV. A zero can also be false where the real crystal has a lower symmetry."}, "notes": ["The remaining notes are on the crystal's structure and ground state.", "r²SCAN puts the magnetic metals Cr, Fe and Co too low in energy beside many of their compounds, so one that has been made can seem unstable, most of all where that element is among its competing phases.", "r²SCAN can give a metal moments that are too large, or that the real one lacks, and can choose the wrong order."], "caution": "The crystal's structure or ground state is in some doubt; see the notes after the results.", "structure": {"cell": {"a": 2.72, "c": 11.2}, "sites": [["Co", "1a", 0, 0, 0], ["Pd", "2g", 0, 0, 0.3415], ["Pd", "2h", 0.5, 0.5, 0.158], ["Cu", "1d", 0.5, 0.5, 0.5]], "relaxed_in": "r²SCAN", "starting_structure": "a calculated one from the Alexandria database"}, "values": {"band_gap_eV": 0.0}, "ground_state": {"method": "r²SCAN", "program": "dft", "energy_above_hull_meV_per_atom": 5, "band_gap_eV": 0.0, "magnetic_order": "ferromagnetic", "kind_of_order_is_decided_in_this_method": false}, "notes_on_the_results": {"notes": ["Neither spin has a gap at the Fermi level in HSE06.", "The remaining notes are on the crystal's structure and ground state.", "The magnetic order is undecided, since the lowest states are too close to rank with confidence."]}, "run_times": {"this_property": ["HSE06 single point with band energies (6 atoms, 200 k-points, bands at 13 k-points, spin-polarised): 6.1 min on 16 vCPUs (AMD EPYC).", "HSE06 single point (6 atoms, 200 k-points, spin-polarised): 88 s on 16 vCPUs (AMD EPYC).", "Together these used 2.0 vCPU-hours."]}}